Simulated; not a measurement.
{"step": "Ru(hfac)2(CO)2* → Ru(hfac)2(CO)* + CO*", "covered_by": "H*, 8 in the cell, or 5.0 a nm²", "abbreviations": {"hfac": "hexafluoroacetylacetonate, C5HO2F6"}, "face": "Ru(0001)", "about": "Part of a network of reactions for the thermal atomic layer deposition of Ru on itself. The slab was cut from the crystal at rev-vdW-DF2's lattice (a = 2.711, c = 4.276 Å), and is 6.4 Å thick, with its lowest 50% of atoms held. In rev-vdW-DF2's tests of this slab with Cl, CO and an adatom, a finer k-mesh than the energies' moved an energy of adsorption by up to 0.01 eV (0.5%), a wider cell (where the site was the same) by 0.01 eV (0.6%), and more held layers by 0.07 eV (3.3%), where the percentages are of those energies' mean size.", "method": "Plane-wave PAW DFT in our DFT code. rev-vdW-DF2 made the structures and vibrations, from starts that learned potentials proposed, and r²SCAN+rVV10, optB88-vdW and RPBE are single points on those structures. optB88-vdW is close kin to rev-vdW-DF2, so their agreement shows little. RPBE has no dispersion, so it binds large fragments too weakly, to the slab and to each other. A star marks what is adsorbed. Energies are electronic, with no zero-point energy unless they say so. PET-MAD ran with D3 dispersion. The slab is Ru100, with its lowest 50 atoms held, in a cell of 1.59 nm² by 27.5 Å, with a dipole correction. Its k-mesh is 2×2 shifted for structures and 3×3 shifted for energies, which are extrapolated from a Gaussian smearing of 0.2 eV. Each energy had a search for lower electronic states. rev-vdW-DF2's also tested for a magnet, and the other methods have spin only where it found one. In a bond or a structure the slab's atoms are marked (s) and the layer's (l), and z is from the slab's highest atom under the layer alone. Atoms count as bonded within 1.22 times the sum of their covalent radii plus 0.1 Å, and hollows of different stacking aren't told apart. Wavenumbers are with the slab held still, so by the reduced mass the stretch of a bond to one of its atoms is too low, by up to about half where that atom is much the lighter. The layer is held still too, so the stretch of a heavy atom's bond to one of its light atoms can be several times too low. The layer's copies are spectators, and whatever the equation names is added to them. Every structure has that same count, which stay whole on the slab but are arranged anew, and its energy is taken against the layer alone, as its own search arranged it, which needn't be the lowest way. What is added can squeeze the spectators into the rest of a small cell, which can cost more than on a wide face at this coverage. Only a metal atom that is added, bare or in a complex, may bond to spectators, and not if one of its ligands is their like. Any other bond to one counts as another species, and so as another step. Whether such a layer would form, or last at a process's temperature, isn't tested here. Each reactant and product is at its lowest found, in a cell of its own with the whole layer. But Ru(hfac)2(CO)2* was sought by landing the free molecule, so a lower form may lie behind a barrier. A path may pass through such a form, and the values still count from the given one.", "the_layer_alone_in_rev-vdW-DF2": {"copies_by_their_bonds": {"H to 3 Ru": 8}}, "search": "The learned potential PET-MAD began 18 scans and 40 guesses with the bonds half made, tried tops in 112 further arrangements of the spectators, and refined the lowest. DFT tried 3 of its lowest paths, and a lower one may exist. Moves between sites, of the spectators too, are taken to be faster than the step.", "known_errors": ["Against 15 barriers of small molecules on Ru, Rh, Ir and NiAl, derived from measurements (three are those of functionals that match molecular beams, one of them RPBE), the mean absolute error was 0.41 eV (46% of the mean size) in rev-vdW-DF2, 0.50 (55%) in r²SCAN+rVV10, 0.35 (39%) in optB88-vdW and 0.16 (18%) in RPBE. On average rev-vdW-DF2 put the 7 from the gas 0.56 eV (77%) too low, the 5 splittings on the surface 0.29 eV (31%) too low and the 3 recombinations 0.28 eV (22%) too high. In rev-vdW-DF2, 29 differences between them of over 0.2 eV (0.87 on average) were 58% off, and 86% had the right sign. So rev-vdW-DF2 missed our pass mark (0.2 eV and 25%, with differences under 50% off and 85% right in sign). RPBE met it. Trends between faces are barely tested. No measured case had a halogen, a precursor or a large ligand, or was on Mo or a silicide.", "In all 26 whole reactions that were checked against tabulated enthalpies (of metal halides, carbonyls and RuO₄), all four methods put the way from the gaseous precursor to the film too far uphill, by a mean 1.6 to 1.9 eV a molecule (47% to 57% of the mean size). Their spread doesn't show this error, and how it's shared among the steps is unknown.", "That check is of clean faces. Among spectators only two values were checked, water's binding among O on Ru and CO's barrier to burning among O on Rh (with 0.44 of a layer, against the measured 0.5), and the mean absolute error was 0.18 eV (20% of the mean size) in rev-vdW-DF2, 0.33 (37%) in r²SCAN+rVV10, 0.18 (21%) in optB88-vdW and 0.27 (30%) in RPBE. These are too few for a pass.", "A lower arrangement may exist. A fragment that is no step's reactant has seldom had such a start.", "Of 161 random states and tops on covered faces, a search twice as long from another seed found one lower by over 0.1 eV for 29 (18%), by 1.12 eV at most, and only a higher one for 25. It found one for 1 of the 2 that had none.", "In 14 random cases with no spin in the narrower cells, VASP's r²SCAN+rVV10 gave the saddles' heights over their two ends within 0.008 eV of this program's on average (1.0% of their mean size), and 0.04 eV at worst."], "outcome": "The top is a saddle that was converged on DFT's forces, with a negative curvature along its mode. DFT relaxations from its two sides gave the structures before and after it. Those could stop at 0.05 eV/Å, so either may be a shelf and no true minimum.", "top_above_the_reactants_eV": {"covered": {"rev-vdW-DF2": 0.24, "r²SCAN+rVV10": 0.38, "optB88-vdW": 0.27, "RPBE": -0.57, "range": "0.95 eV, 260% of their mean size (0.14 eV without RPBE)"}, "clean": {"rev-vdW-DF2": 0.33, "r²SCAN+rVV10": 0.48, "optB88-vdW": 0.38, "RPBE": -0.48}}, "top_above_the_free_molecule_eV": {"covered": {"rev-vdW-DF2": -2.85, "r²SCAN+rVV10": -3.78, "optB88-vdW": -2.96, "RPBE": 0.85, "range": "4.63 eV, 177% of their mean size (0.93 eV without RPBE)", "signs": "differ, but only by RPBE's"}, "clean": {"rev-vdW-DF2": -3.02, "r²SCAN+rVV10": -3.97, "optB88-vdW": -3.1, "RPBE": 0.56}}, "rise_of_the_top_from_the_clean_face_eV": {"rev-vdW-DF2": 0.17, "r²SCAN+rVV10": 0.19, "optB88-vdW": 0.14, "RPBE": 0.29, "range": "0.15 eV, 76% of their mean size (0.05 eV without RPBE)", "signs": "agree"}, "rates": {"about": "By transition-state theory, at kT/h over the highest in free energy of the top and the two sides, with no tunnelling, diffusion or count of equivalent paths. Where two fragments meet, a constant is per site, and is to be multiplied by both coverages. The adsorbate's atoms vibrate harmonically on a rigid slab, with imaginary modes and those under 50 cm⁻¹ raised to that, which understates the entropy of what is loosely bound. They leave out the layer's own vibrations and the entropy of its arrangements. The products apart have no energy here, so no rise to them is counted.", "°C": [200, 300, 400], "forward": {"rev-vdW-DF2_zero_point_change_to_the_top_eV": 0.02, "rev-vdW-DF2_prefactor_over_the_top_at_300_°C_per_s": "2.6e+13", "log10_rate_constant_per_s": {"rev-vdW-DF2": [10.6, 11.1, 11.5], "r²SCAN+rVV10": [9.0, 9.8, 10.4], "optB88-vdW": [10.3, 10.8, 11.3], "RPBE": [13.0, 13.1, 13.1], "range": [4.0, 3.3, 2.7], "range_without_RPBE": [1.6, 1.3, 1.1]}}, "from_the_gas": {"about": "Of an ideal gas that is trapped at every collision, and then either leaves or takes this step, on 15 sites a nm². It assumes a free way to where the path begins, which may be a ready hole in the layer, so the real chance may be orders of magnitude lower.", "collisions_per_site_and_s_at_10_Pa": [3400.0, 3100.0, 2800.0], "log10_chance_per_collision_if_the_way_in_is_free": {"rev-vdW-DF2": [0.0, 0.0, 0.0], "r²SCAN+rVV10": [0.0, 0.0, 0.0], "optB88-vdW": [0.0, 0.0, 0.0], "RPBE": [-22.8, -20.2, -18.3], "range": [22.8, 20.2, 18.3], "range_without_RPBE": [0.0, 0.0, 0.0]}}}, "in_rev-vdW-DF2": {"apart": {"Ru(hfac)2(CO)2*": "O to 1 Ru (×3); C to 1 Ru (×5)"}, "along_the_path": {"before": {"eV_against_the_top_on_the_structures_mesh": -0.11, "parting_Ru1–C2_Å": 2.11, "bonded": "Ru to 1 Ru; C to 2 Ru; O to 1 Ru (×3); C to 1 Ru (×3)"}, "top": {"eV_against_the_top_on_the_structures_mesh": 0.0, "parting_Ru1–C2_Å": 2.52, "bonded": "Ru to 2 Ru; C to 2 Ru; O to 1 Ru (×2); C to 1 Ru (×3)"}, "after": {"eV_against_the_top_on_the_structures_mesh": -0.92, "parting_Ru1–C2_Å": 3.99, "bonded": "Ru to 2 Ru; C to 1 Ru (×4); O to 1 Ru (×2)"}}, "at_the_top": {"bonds_to_the_slab_Å": {"Ru1–Ru(s)": [2.95, 3.06], "C2–Ru(s)": [1.89, 2.37], "O20–Ru(s)": [2.13], "C21–Ru(s)": [2.2], "C22–Ru(s)": [2.25], "C24–Ru(s)": [2.19], "O25–Ru(s)": [2.1]}, "own_bonds_Å": {"Ru1–C2": 2.52, "C2–O3": 1.2, "Ru1–C4": 1.85, "C4–O5": 1.16, "Ru1–O6": 2.05, "O6–C7": 1.27, "C7–C8": 1.4, "C8–C10": 1.4, "Ru1–O11": 2.04, "C10–O11": 1.27, "C10–C12": 1.54, "C12–F13": 1.36, "C12–F14": 1.34, "C12–F15": 1.35, "C7–C16": 1.54, "C16–F17": 1.35, "C16–F18": 1.36, "C16–F19": 1.34, "Ru1–O20": 2.09, "O20–C21": 1.39, "C21–C22": 1.44, "C22–C24": 1.47, "Ru1–O25": 2.16, "C24–O25": 1.4, "C24–C26": 1.53, "C26–F27": 1.36, "C26–F28": 1.36, "C26–F29": 1.36, "C21–C30": 1.52, "C30–F31": 1.34, "C30–F32": 1.39, "C30–F33": 1.35}, "bader_charge_e": -1.52, "bader_charges_e": {"Ru1": 1.17, "C2": 0.66, "O3": -1.09, "C4": 0.95, "O5": -1.1, "O6": -1.06, "C7": 0.8, "C8": -0.01, "C10": 0.8, "O11": -1.04, "C12": 1.78, "F13": -0.61, "F14": -0.62, "F15": -0.62, "C16": 1.77, "F17": -0.62, "F18": -0.62, "F19": -0.62, "O20": -1.0, "C21": 0.45, "C22": -0.1, "C24": 0.42, "O25": -1.02, "C26": 1.72, "F27": -0.62, "F28": -0.64, "F29": -0.64, "C30": 1.72, "F31": -0.61, "F32": -0.63, "F33": -0.64}, "work_function_eV": {"the_layer_alone": 5.3, "with_it": 5.48}, "wavenumbers_cm-1": "82i 19 24 28 31 34 47 54 61 66 71 72 76 86 97 105 106 116 118 141 148 166 176 188 211 217 226 239 248 251 255 263 275 281 327 333 349 363 368 387 399 420 432 460 470 480 491 497 505 508 510 512 520 541 552 567 573 582 585 618 645 670 678 694 721 729 740 760 782 798 808 869 935 938 957 1013 1042 1067 1071 1082 1094 1117 1127 1141 1150 1155 1168 1205 1209 1236 1282 1396 1450 1524 1567 1702 1976 3059 3152", "to_the_nearest_spectators_Å": ["O25–H(l) 2.91", "F33–H(l) 2.98", "F33–H(l) 2.98"], "structure_Å": "Ru1 0.00 0.00 2.69; C2 -0.05 2.29 1.65; O3 0.26 3.19 2.38; C4 -1.37 0.98 3.45; O5 -2.24 1.52 3.98; O6 1.62 1.10 3.30; C7 2.19 0.95 4.42; C8 1.82 0.13 5.49; H9 2.38 0.20 6.41; C10 0.80 -0.82 5.40; O11 0.08 -1.13 4.40; C12 0.45 -1.65 6.65; F13 -0.65 -1.10 7.24; F14 0.16 -2.92 6.34; F15 1.45 -1.65 7.56; C16 3.49 1.78 4.53; F17 3.88 1.96 5.81; F18 4.49 1.12 3.88; F19 3.36 2.98 3.95; O20 -1.36 -1.44 2.04; C21 -1.02 -2.78 2.12; C22 0.30 -3.37 2.13; H23 0.34 -4.36 2.58; C24 1.60 -2.69 2.01; O25 1.54 -1.30 1.91; C26 2.64 -3.15 3.04; F27 2.29 -2.88 4.32; F28 3.84 -2.54 2.84; F29 2.84 -4.49 2.98; C30 -2.07 -3.50 2.96; F31 -2.15 -2.98 4.20; F32 -3.34 -3.33 2.41; F33 -1.87 -4.82 3.07; Ru(s) 0.89 -1.01 -0.06; Ru(s) -0.52 1.32 0.10; Ru(s) 0.85 3.71 -0.02; Ru(s) -1.86 -1.05 0.00; Ru(s) -0.58 -3.42 0.06; Ru(s) 2.15 -3.35 0.00; H(l) 3.55 0.62 1.06; H(l) -3.28 -6.49 1.05; H(l) -0.51 -6.53 1.04"}}, "notes": ["Where a top lies below the reactants or the products, the barrier is only the rise to the higher of those.", "In RPBE the reactant lies above the free molecule at this structure, so barriers and rates from that state mean little there."], "doubts": ["The barrier to getting through the layer from the gas has no estimate here, and may be what limits this step."], "run_times": ["a search for a fragment's layers with the learned potential PET-MAD (138 atoms): 2,236 s on 16 vCPUs (AMD EPYC).", "anneals by molecular dynamics, and relaxations with a learned potential, and not DFT (108 atoms): 97 s on one shared H100.", "relaxations with a learned potential, and not DFT (108 atoms): 1 s on one shared H100.", "rev-vdW-DF2 relaxation of a slab in our DFT code, 5 runs (108 atoms): 61 to 80 s each on 16 vCPUs (AMD EPYC).", "rev-vdW-DF2 single point on a slab in our DFT code, with a search for lower electronic states, 3 runs (108 atoms): 52 to 972 s each on 16 vCPUs (AMD EPYC).", "a search for a fragment's poses with the learned potential PET-MAD (133 atoms): 2,227 s on 16 vCPUs (AMD EPYC).", "a search for a step's saddles with the learned potential PET-MAD, 2 runs (133 to 141 atoms): 1,889 to 3,469 s each on 16 vCPUs (AMD EPYC).", "a search for a fragment's poses among spectators with the learned potential PET-MAD (141 atoms): 2,308 s on 16 vCPUs (Intel Xeon).", "rev-vdW-DF2 search for a saddle and its ends in our DFT code, with the learned potential PET-MAD choosing the steps (141 atoms): 6,783 s on 16 vCPUs (Intel Xeon).", "r²SCAN+rVV10 single point on a slab in our DFT code, with a search for lower electronic states, 2 runs (108 to 141 atoms): 416 to 465 s each on 16 vCPUs (AMD EPYC).", "optB88-vdW single point on a slab in our DFT code, with a search for lower electronic states, 2 runs (108 to 141 atoms): 87 to 178 s each on 16 vCPUs (AMD EPYC).", "RPBE single point on a slab in our DFT code, with a search for lower electronic states, 2 runs (108 to 141 atoms): 66 to 128 s each on 16 vCPUs (AMD EPYC).", "a run of our DFT code that needed more memory (141 atoms): 459 s on 16 vCPUs (AMD EPYC).", "rev-vdW-DF2 single point on a slab in our DFT code, with a search for lower electronic states (141 atoms): 1,071 s on 32 vCPUs (Intel Xeon).", "rev-vdW-DF2 force constants of an adsorbate by finite differences in our DFT code, 6 runs (141 atoms): 1,305 to 2,698 s each on 16 vCPUs (AMD EPYC, Intel Xeon)."]}